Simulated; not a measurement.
{"formula": "Au2AsP2", "space_group": "C2/m", "property": "Seebeck coefficient against doping and temperature", "of": {"carriers": "holes"}, "method": {"name": "Boltzmann equation at a constant relaxation time, on r²SCAN's bands with spin–orbit coupling", "program": "The DFT code and BoltzTraP2 26.3.1", "known_error": "In our tests on six undoped semimetals at 300 K, it had the wrong sign in four, and missed the measured coefficients by 9 to 177 μV/K. In later tests with the DFT code on ScAs and WSi₂, whose bands overlap by over 1 eV, it had the right signs, and missed their small coefficients by up to 7 μV/K. Our only test on a doped crystal whose bands overlap by over 0.1 eV in r²SCAN was Cu₃SbSe₄, which is really a semiconductor, and there it missed measured coefficients by up to 340 μV/K."}, "notes": ["BoltzTraP2 interpolated the bands from 603 k-points that symmetry leaves distinct, and misses further points near the edges by about 1 meV.", "Each mass is that of one parabolic band with as many holes and the same conductivity or Seebeck coefficient. Those are of the holes alone, and count the undoped crystal's own among them.", "The values without an axis are for grains of all orientations side by side. In so low a symmetry the axes are the conductivity's principal ones, which are found anew at each doping and temperature.", "While one sign of carrier conducts, the coefficient depends on how the relaxation time changes with energy, and not on its length. The second set of values has scattering in proportion to the density of states, which in doped crystals missed measurements by more, nearly always falling short, and sometimes had the wrong sign. Among undoped semimetals it had the measured sign in CoSi, NbP, NbAs, TaAs and ScAs, but on r²SCAN's bands not in Fe₂VAl.", "Doping only moves the Fermi level in the static crystal's bands, which is crude at 10²¹ per cm³. Phonon drag and polarons are left out, and whether the crystal can be so doped or so heated isn't calculated."], "caution": "Some of these results are doubtful; see the notes after them.", "values": {"net_doping_per_cm3": [1e+18, 1e+19, 1e+20, 1e+21], "seebeck_coefficient_microvolt_per_K": {"300 K": [-3, 1, 47, 26], "600 K": [1, 9, 69, 48], "900 K": [-3, 4, 63, 68]}, "seebeck_coefficient_with_scattering_by_density_of_states_microvolt_per_K": {"300 K": [-39, -36, -20, 7], "600 K": [-59, -59, -45, 11], "900 K": [-53, -54, -55, 7]}, "seebeck_coefficient_by_axis_microvolt_per_K": {"best conducting": {"300 K": [-11, -5, 55, 25], "600 K": [-9, 1, 82, 44], "900 K": [-8, 1, 78, 60]}, "second": {"300 K": [28, 19, -3, 31], "600 K": [52, 47, 17, 65], "900 K": [48, 47, 29, 93]}, "third": {"300 K": [10, 19, 45, 27], "600 K": [-15, -5, 56, 54], "900 K": [-61, -52, 22, 82]}}, "conductivity_over_relaxation_time_1e18_per_ohm_m_s": {"300 K": [9.8, 9.8, 12, 65], "600 K": [12, 12, 14, 62], "900 K": [15, 15, 17, 58]}, "conductivity_over_relaxation_time_by_axis_1e18_per_ohm_m_s": {"best conducting": {"300 K": [22, 22, 28, 150], "600 K": [26, 26, 32, 140], "900 K": [33, 32, 36, 130]}, "second": {"300 K": [5.0, 5.2, 4.2, 32], "600 K": [6.4, 6.5, 7.1, 31], "900 K": [8.8, 8.9, 9.9, 31]}, "third": {"300 K": [2.4, 2.5, 3.9, 13], "600 K": [3.3, 3.3, 3.9, 13], "900 K": [4.8, 4.7, 4.6, 13]}}, "undoped_seebeck_coefficient_microvolt_per_K": {"300 K": -3, "600 K": 0, "900 K": -3}, "undoped_seebeck_coefficient_with_scattering_by_density_of_states_microvolt_per_K": {"300 K": -40, "600 K": -59, "900 K": -53}, "undoped_seebeck_coefficient_by_axis_microvolt_per_K": {"best conducting": {"300 K": -12, "600 K": -11, "900 K": -9}, "second": {"300 K": 29, "600 K": 53, "900 K": 48}, "third": {"300 K": 9, "600 K": -17, "900 K": -61}}, "undoped_conductivity_over_relaxation_time_1e18_per_ohm_m_s": {"300 K": 9.9, "600 K": 12, "900 K": 15}, "undoped_conductivity_over_relaxation_time_by_axis_1e18_per_ohm_m_s": {"best conducting": {"300 K": 22, "600 K": 26, "900 K": 33}, "second": {"300 K": 5.0, "600 K": 6.3, "900 K": 8.8}, "third": {"300 K": 2.4, "600 K": 3.3, "900 K": 4.8}}, "undoped_carriers_of_each_sign_per_cm3": {"300 K": 2.8e+19, "600 K": 3.9e+19, "900 K": 6.1e+19}, "fermi_level_below_the_valence_band_top_eV": {"300 K": [0.07, 0.08, 0.16, 0.42], "600 K": [0.05, 0.06, 0.14, 0.41], "900 K": [0.03, 0.04, 0.11, 0.4]}, "conductivity_mass_in_electron_masses": {"300 K": [0.24, 0.24, 0.28, 0.44], "600 K": [0.27, 0.28, 0.3, 0.46], "900 K": [0.32, 0.32, 0.34, 0.49]}, "seebeck_mass_in_electron_masses": {"300 K": [0.42, 0.43, 0.61, 0.86], "600 K": [0.57, 0.58, 0.69, 0.82], "900 K": [0.69, 0.7, 0.75, 0.8]}, "highest_power_factor_over_relaxation_time_1e10_W_per_m_K2_s": {"300 K": 9.0, "600 K": 22, "900 K": 33}, "doping_at_that_power_factor_per_cm3": {"300 K": 3e+20, "600 K": 4e+20, "900 K": 5e+20}, "seebeck_coefficient_at_that_power_factor_microvolt_per_K": {"300 K": 61, "600 K": 84, "900 K": 93}, "with_a_coefficient_of_at_least_100_microvolt_per_K": {"highest_power_factor_over_relaxation_time_1e10_W_per_m_K2_s": {"900 K": 31}, "doping_at_that_power_factor_per_cm3": {"900 K": 4e+20}, "seebeck_coefficient_at_that_power_factor_microvolt_per_K": {"900 K": 100}}, "overlap_of_these_bands_eV": 0.18}, "structure": {"cell": {"a": 5.94, "b": 14.712, "c": 4.866, "beta": 109.23}, "sites": [["Au", "4e", 0.25, 0.25, 0], ["Au", "4h", 0, 0.1194, 0.5], ["As", "4i", 0.2952, 0, 0.0209], ["P", "8j", 0.175, 0.3729, 0.6723]], "relaxed_in": "r²SCAN", "starting_structure": "a calculated one, made by putting other elements into a structure from the Materials Project or the Crystallography Open Database and relaxing it with the learned potential PET-OMat"}, "ground_state": {"method": "r²SCAN", "program": "dft", "energy_above_hull_meV_per_atom": 0, "magnetic_order": "none"}, "notes_on_the_results": {"notes": ["The undoped crystal's own electrons and holes change the coefficient by 10 μV/K or more up to 10²⁰ per cm³ at 300 K, up to 10²⁰ at 600 K and up to 10²⁰ at 900 K, and the second set's often at heavier doping and lower temperature too. Those values, of which some even have their sign reversed, hang on the overlap, and on giving electrons and holes the same relaxation time. r²SCAN can close a real gap. HSE06 gives these bands no gap.", "The bands have an overlap of 0.18 eV, against an overlap of 0.11 eV without spin–orbit coupling. A narrow gap or an overlap can change much with the method, and these results with it.", "Within 0.3 eV of their top, the valence bands have maxima at Γ (one valley) and at a point near k = (0.08, 1, 0.2) (2 valleys, 0.19 eV lower). Here k is in the reciprocal axes of the conventional cell. Valleys with a barrier of under 15 meV between them count as one.", "If the real crystal has a gap, even HSE06 may leave it too narrow or closed, since the structure was relaxed without one, which can move the bonds that set it.", "The undoped values hang on the overlap, and the coefficient above all on the assumption that electrons and holes have the same relaxation time.", "The highest power factor is sought among the dopings of 10¹⁷ to 10²¹ per cm³ that give the coefficient the carriers' own sign, and leave the Fermi level within 0.5 eV of the overlap. At 300, 600 and 900 K its coefficient is under 100 μV/K in size, so the carriers' own conduction of heat would leave a poor thermoelectric.", "The remaining notes are on the crystal's structure and ground state.", "The ground state's bands, in r²SCAN, touch or overlap only slightly, and that functional can close a real gap."]}, "run_times": {"this_property": ["r²SCAN+SOC single point with band energies, 3 runs (10 atoms, 108 k-points): from 24 s (bands at 77 k-points) to 1.8 min (bands at 296 k-points) on 16 vCPUs, summing to 2.8 min.", "BoltzTraP2, band interpolation and Boltzmann transport (10 atoms, 4 bands, 603 irreducible k-points): 8 s on 4 vCPUs (AMD EPYC).", "BoltzTraP2, band interpolation and search for valleys (10 atoms, 4 bands, 603 irreducible k-points): 5 s on 4 vCPUs (AMD EPYC).", "Together these used 46 vCPU-minutes."]}}